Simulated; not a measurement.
{"formula": "GeRuS", "space_group": "Pmn2_1", "property": "piezoelectric response", "method": {"name": "r²SCAN, from the Berry phases and stresses of strained cells, the Born charges and the vibrations at Γ, at 0 K", "program": "dft", "known_error": "In our tests of r²SCAN on three crystals like wurtzite, d₃₃ was 2 to 20% from the measured one, and a soft crystal's coefficients, or those whose electrons' and atoms' parts largely cancel, can be much further off."}, "notes": ["The coefficients are the independent ones of one domain, in Voigt's notation, with x along a and y in the plane of a and b. e is for a held strain, and d for a free crystal. Both change sign in the inverted crystal."], "caution": "Some of these results are doubtful; see the notes after them.", "values": {"largest_longitudinal_e_C_per_m2": 0.88, "largest_longitudinal_d_pC_per_N": 2.3, "largest_shear_d_pC_per_N": 3.5, "size_of_hydrostatic_d_pC_per_N": 3.8, "largest_longitudinal_g_mV_m_per_N": 9.7, "largest_thickness_coupling_k2_percent": 0.9, "largest_shear_thickness_coupling_k2_percent": 0.7, "largest_clamped_film_e31f_C_per_m2": 0.32, "largest_harvesting_figure_GPa": 0.42, "e_C_per_m2": {"e15": 0.16, "e24": 0.48, "e31": 0.42, "e32": 0.51, "e33": 0.86}, "d_pC_per_N": {"d15": 2.1, "d24": 3.5, "d31": 1.0, "d32": 0.6, "d33": 2.2}, "elastic_constants_GPa": {"C11": 263, "C12": 96.6, "C13": 39.5, "C22": 306, "C23": 98.1, "C33": 347, "C44": 136, "C55": 74.5, "C66": 122}}, "structure": {"cell": {"a": 2.969, "b": 5.312, "c": 6.063}, "sites": [["Ge", "2a", 0, 0.0794, 0], ["Ru", "2a", 0, 0.2752, 0.3592], ["S", "2a", 0, 0.4236, 0.7373]], "relaxed_in": "r²SCAN", "starting_structure": "a calculated one from the Alexandria database"}, "ground_state": {"method": "r²SCAN", "program": "dft", "energy_above_hull_meV_per_atom": 20, "magnetic_order": "none"}, "notes_on_the_results": {"notes": ["The longitudinal e is largest in size along (x, y, z) = (0.00, 0.44, 0.90), at +0.88 C/m². Of that, −0.01 comes from the electrons with the atoms held, and +0.89 from the atoms' shifts, to which the vibration at 272 cm⁻¹ (72% Ge and 23% Ru, by kinetic energy) gives +0.49.", "A plate's most nearly longitudinal thickness vibration has a coupling k² of up to 0.9%, with the plate's normal along (x, y, z) = (0.00, 0.46, 0.89). Along it, the static permittivity with the cell held is 26.9, and the stiffness against stretching is 353 GPa. A shear thickness vibration's k² is up to 0.7%, with the normal along b. Its motion is along (x, y, z) = (0.00, 0.00, 1.00), with an e of 0.48 C/m² in size and a stiffness at zero field of 136 GPa. The static permittivity along that normal is 25.4.", "In a film that its substrate holds in the plane, the transverse coefficient e₃₁,f, which is the charge on its faces for a stretch in the plane, is up to 0.32 C/m² in size, with the film's normal along c. With that normal, e₃₁,f is +0.32 C/m² for a stretch along (x, y, z) = (1.00, 0.00, 0.00), against +0.26 for one across that. Of the +0.32, +0.34 comes from the electrons with the atoms held, and −0.02 from the atoms' shifts. The harvesting figure e₃₁,f²/ε is up to 0.42 GPa, with the normal along c, where the film's relative permittivity is 27.5.", "In size, the largest longitudinal d is 2.3 pC/N, along (x, y, z) = (0.00, 0.55, 0.84). The largest voltage coefficient g of a plate with electrodes on its faces, which is d over the free crystal's permittivity, both along its normal, is 9.7 mV m/N, along (x, y, z) = (0.00, 0.59, 0.81). The largest shear coefficient of any cut is 3.5 pC/N in size, with the field along b, and the shear in a plane that contains the field. The hydrostatic coefficient, which is the polarisation that an equal pressure on all sides gives, is 3.8 pC/N in size. For a field along the polar axis, in whichever sense gives the larger result, the least of the three principal strain coefficients is 0.6 pC/N. That is no further from zero than its error of 0.8 pC/N, so its sign isn't settled.", "The remaining notes are on the crystal's structure and ground state.", "The crystal lies 20 meV per atom above another structure of this formula, one from Alexandria in space group Pmn2_1 too but with its atoms arranged differently.", "At its size, the gap in r²SCAN is typically 20 to 40% too narrow, by our tests, and can be under half the real one."]}, "run_times": {"this_property": ["r²SCAN DFPT Γ-point phonons, permittivity and Born charges with their ground state (6 atoms, 240 k-points, further k-points of its own for the field's response): 17 s on 16 vCPUs (AMD EPYC).", "r²SCAN single point with Berry-phase polarisation, 7 runs (6 atoms, 462 k-points): 9 to 13 s each on 4 vCPUs (AMD EPYC), summing to 84 s.", "Together these used 10 vCPU-minutes."]}}